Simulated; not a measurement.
{"formula": "CaLa2TiO6", "space_group": "P2_1/c", "property": "phonon spectrum", "method": {"name": "harmonic phonons by finite displacements in r²SCAN", "program": "The DFT code for the forces and phonopy 4.13 for the interpolation, with our own scripts for the force constants and sums", "known_error": "In our tests of r²SCAN on insulators without moments, the highest optical frequency at Γ, without any longitudinal shift, was typically 1.3% from the measured one (91 crystals) and the entropy at 298 K 1.2% (62), with nine in ten within about 6 and 4%, but one soft polar mode was 30% too low."}, "notes": ["The force constants are from frozen waves at 8 distinct wavevectors, on a superlattice that is at least 11 Å across.", "The LO–TO splitting is from Born charges and ε∞ found by perturbation theory with r²SCAN.", "The sums over the modes are given whether or not the crystal survives to each temperature, and leave out anharmonicity and thermal expansion.", "An instability between the calculated wavevectors could be missed, as could a weak one to a uniform strain.", "The Debye temperature is that of a Debye spectrum with the same mean frequency, and can lie far from the usual one, which rests on the sound waves.", "The dispersion's lines are in the reciprocal axes of the conventional cell, and run from Γ up to the wave that doubles the primitive cell. A point with * is interpolated, which is least sure for the lowest branches, and can make a real mode imaginary. At ζ = 0 the longitudinal modes have their shift for that direction.", "Wavevectors q are in the reciprocal axes of the conventional cell.", "The remaining notes are on the crystal's structure and ground state.", "In a wide-gap oxide of Ti, V, Nb, Ta, Mo or W, the gap in r²SCAN is typically 0 to 15% below the measured edge of absorption, by our tests."], "values": {"has_imaginary_modes": false, "highest_frequency_cm-1": 679, "optical_frequencies_at_gamma_cm-1": [84, 89, 89, 98, 103, 119, 119, 129, 135, 148, 150, 154, 166, 173, 178, 184, 199, 217, 233, 234, 238, 251, 254, 271, 276, 288, 296, 306, 308, 312, 316, 328, 331, 343, 346, 360, 370, 381, 410, 416, 420, 420, 432, 443, 451, 454, 461, 464, 471, 476, 483, 503, 508, 540, 568, 672, 672], "frequencies_at_zone_boundary_cm-1": {"q = (1/2, 1/2, 1/2)": [62, 62, 69, 69, 84, 84, 96, 96, 100, 100, 145, 145, 153, 153, 176, 176, 182, 182, 197, 197, 220, 220, 229, 229, 241, 241, 280, 280, 290, 290, 295, 295, 311, 311, 340, 340, 358, 358, 384, 384, 386, 386, 400, 400, 439, 439, 454, 454, 467, 467, 483, 483, 504, 504, 553, 553, 573, 573, 673, 673], "q = (0, 0, 1/2)": [63, 63, 69, 69, 84, 84, 103, 103, 122, 122, 123, 123, 149, 149, 166, 166, 184, 184, 207, 207, 224, 224, 236, 236, 253, 253, 270, 270, 294, 294, 310, 310, 314, 314, 338, 338, 354, 354, 364, 364, 412, 412, 417, 417, 448, 448, 449, 449, 460, 460, 480, 480, 491, 491, 501, 501, 613, 613, 674, 674], "q = (0, 1/2, 0)": [69, 69, 85, 85, 88, 88, 95, 95, 108, 108, 115, 115, 156, 156, 182, 182, 187, 187, 212, 212, 219, 219, 242, 242, 269, 269, 282, 282, 288, 288, 297, 297, 312, 312, 336, 336, 360, 360, 361, 361, 395, 395, 406, 406, 447, 447, 455, 455, 460, 460, 483, 483, 499, 499, 510, 510, 614, 614, 674, 674], "q = (0, 1/2, 1/2)": [70, 70, 73, 73, 86, 86, 91, 91, 107, 107, 116, 116, 167, 167, 177, 177, 196, 196, 207, 207, 222, 222, 243, 243, 273, 273, 284, 284, 291, 291, 294, 294, 299, 299, 332, 332, 362, 362, 379, 379, 381, 381, 404, 404, 445, 445, 459, 459, 460, 460, 481, 481, 495, 495, 508, 508, 621, 621, 676, 676], "q = (1/2, 1/2, 0)": [72, 72, 79, 79, 85, 85, 90, 90, 109, 109, 112, 112, 173, 173, 180, 180, 190, 190, 199, 199, 209, 209, 232, 232, 257, 257, 274, 274, 291, 291, 296, 296, 322, 322, 335, 335, 355, 355, 376, 376, 385, 385, 398, 398, 437, 437, 459, 459, 466, 466, 478, 478, 524, 524, 529, 529, 583, 583, 675, 675], "q = (1/2, 0, 0)": [73, 78, 81, 82, 86, 88, 92, 93, 96, 101, 104, 122, 154, 155, 162, 167, 202, 202, 208, 221, 226, 231, 241, 243, 254, 259, 261, 269, 290, 295, 299, 304, 307, 310, 312, 320, 344, 367, 370, 373, 376, 395, 401, 410, 438, 447, 448, 458, 462, 463, 471, 489, 509, 509, 511, 529, 608, 628, 677, 679], "q = (1/2, 0, 1/2)": [78, 78, 79, 79, 83, 83, 92, 92, 101, 101, 129, 129, 153, 153, 163, 163, 191, 191, 215, 215, 221, 221, 242, 242, 245, 245, 281, 281, 284, 284, 299, 299, 312, 312, 332, 332, 347, 347, 376, 376, 391, 391, 401, 401, 442, 442, 453, 453, 462, 462, 479, 479, 512, 512, 520, 520, 615, 615, 677, 677]}, "dispersion_cm-1": {"(ζ, 0, 0)": {"ζ = 0": [0, 0, 0, 84, 89, 93, 98, 103, 119, 119, 135, 138, 148, 150, 166, 173, 178, 183, 198, 199, 217, 233, 234, 238, 251, 256, 271, 286, 288, 295, 308, 308, 312, 323, 327, 331, 343, 360, 370, 377, 410, 416, 419, 420, 432, 443, 451, 454, 459, 461, 470, 476, 483, 494, 508, 540, 568, 645, 672, 672], "ζ = 1/4*": [46, 62, 77, 80, 84, 87, 92, 97, 104, 115, 117, 136, 149, 161, 168, 175, 185, 189, 195, 202, 219, 227, 235, 247, 248, 261, 273, 279, 295, 298, 302, 308, 309, 315, 321, 334, 347, 350, 360, 369, 394, 402, 408, 416, 439, 449, 451, 454, 463, 465, 475, 478, 496, 503, 514, 520, 601, 631, 676, 676], "ζ = 1/2": [73, 78, 81, 82, 86, 88, 92, 93, 96, 101, 104, 122, 154, 155, 162, 167, 202, 202, 208, 221, 226, 231, 241, 243, 254, 259, 261, 269, 290, 295, 299, 304, 307, 310, 312, 320, 344, 367, 370, 373, 376, 395, 401, 410, 438, 447, 448, 458, 462, 463, 471, 489, 509, 509, 511, 529, 608, 628, 677, 679]}, "(0, ζ, 0)": {"ζ = 0": [0, 0, 0, 84, 89, 89, 98, 103, 119, 119, 129, 135, 148, 152, 154, 173, 178, 182, 197, 199, 233, 234, 238, 241, 251, 254, 276, 288, 291, 296, 306, 312, 316, 317, 328, 331, 346, 360, 370, 381, 393, 416, 419, 420, 432, 441, 448, 451, 461, 464, 471, 475, 476, 503, 508, 539, 568, 648, 672, 672], "ζ = 1/4*": [46, 52, 73, 79, 90, 91, 96, 103, 112, 117, 120, 129, 142, 158, 163, 173, 189, 191, 194, 205, 221, 222, 245, 251, 251, 264, 278, 287, 288, 296, 299, 307, 315, 325, 328, 330, 350, 355, 362, 386, 386, 411, 412, 413, 439, 445, 448, 459, 460, 462, 477, 479, 480, 494, 516, 530, 583, 639, 673, 675], "ζ = 1/2": [69, 69, 85, 85, 88, 88, 95, 95, 108, 108, 115, 115, 156, 156, 182, 182, 187, 187, 212, 212, 219, 219, 242, 242, 269, 269, 282, 282, 288, 288, 297, 297, 312, 312, 336, 336, 360, 360, 361, 361, 395, 395, 406, 406, 447, 447, 455, 455, 460, 460, 483, 483, 499, 499, 510, 510, 614, 614, 674, 674]}, "(0, 0, ζ)": {"ζ = 0": [0, 0, 0, 84, 89, 92, 98, 103, 119, 119, 135, 148, 150, 152, 163, 166, 178, 183, 186, 199, 217, 233, 234, 238, 253, 261, 271, 288, 288, 295, 308, 312, 315, 320, 327, 341, 343, 360, 370, 381, 410, 416, 419, 420, 426, 443, 446, 451, 454, 461, 468, 476, 483, 502, 508, 540, 568, 634, 672, 672], "ζ = 1/4*": [34, 38, 62, 80, 86, 89, 98, 101, 111, 117, 133, 139, 151, 152, 164, 167, 177, 193, 196, 197, 217, 228, 231, 245, 251, 259, 274, 277, 281, 301, 311, 312, 313, 316, 331, 341, 346, 361, 367, 371, 410, 414, 418, 418, 436, 445, 450, 453, 454, 461, 471, 478, 483, 501, 504, 520, 588, 629, 673, 673], "ζ = 1/2": [63, 63, 69, 69, 84, 84, 103, 103, 122, 122, 123, 123, 149, 149, 166, 166, 184, 184, 207, 207, 224, 224, 236, 236, 253, 253, 270, 270, 294, 294, 310, 310, 314, 314, 338, 338, 354, 354, 364, 364, 412, 412, 417, 417, 448, 448, 449, 449, 460, 460, 480, 480, 491, 491, 501, 501, 613, 613, 674, 674]}}, "density_of_states": {"bin_width_cm-1": 40, "percent_of_modes": [0, 6, 12, 4, 9, 8, 7, 10, 6, 7, 5, 11, 7, 2, 1, 2, 3]}, "mean_frequency_cm-1": 306, "mean_frequency_by_element_cm-1": {"Ca": 269, "La": 124, "Ti": 302, "O": 373}, "debye_temperature_of_the_mean_frequency_K": 587, "widest_gap_cm-1": 18, "branch_groups": [{"branches": 56, "range_cm-1": [0, 553], "kinetic_energy_percent": {"O": 58, "La": 21, "Ca": 11, "Ti": 10}}, {"branches": 2, "range_cm-1": [568, 654], "kinetic_energy_percent": {"O": 83, "Ti": 13}}, {"branches": 2, "range_cm-1": [672, 679], "kinetic_energy_percent": {"O": 98}}], "zero_point_energy_meV_per_atom": 56.9, "vibrational_free_energy_meV_per_atom": {"50 K": 57, "100 K": 55, "200 K": 44, "298 K": 25, "600 K": -71, "1000 K": -255}, "vibrational_entropy_J_per_K_mol_atoms": {"50 K": 1.7, "100 K": 5.9, "200 K": 14.8, "298 K": 22.2, "600 K": 37.8, "1000 K": 50.1}, "isochoric_heat_capacity_J_per_K_mol_atoms": {"50 K": 3.6, "100 K": 9.0, "200 K": 16.7, "298 K": 20.3, "600 K": 23.6, "1000 K": 24.4}, "isochoric_specific_heat_at_298_K_J_per_g_K": 0.44, "mean_on_site_force_constant_N_per_m": {"Ca": 188, "La": 178, "Ti": 303, "O": 152}, "rms_displacement_along_one_axis_at_298_K_Å": {"Ca": 0.071, "La": 0.079, "Ti": 0.067, "O": 0.09}, "rms_displacement_along_one_axis_at_0_K_Å": {"Ca": 0.043, "La": 0.035, "Ti": 0.039, "O": 0.06}, "rms_displacement_by_axis_at_298_K_Å": {"Ca": {"a": 0.071, "b": 0.07, "c": 0.073}, "La": {"a": 0.08, "b": 0.076, "c": 0.08}, "Ti": {"a": 0.066, "b": 0.068, "c": 0.066}, "O": {"a": 0.088, "b": 0.089, "c": 0.091}}}, "structure": {"cell": {"a": 5.677, "b": 5.876, "c": 9.906, "beta": 124.73}, "sites": [["Ca", "2a", 0, 0, 0], ["La", "4e", 0.2616, 0.0514, 0.7481], ["Ti", "2d", 0.5, 0, 0.5], ["O", "4e", 0.164, 0.0421, 0.2707], ["O", "4e", 0.2713, 0.6818, 0.0517], ["O", "4e", 0.3837, 0.2202, 0.0619]], "relaxed_in": "r²SCAN", "starting_structure": "a calculated one from the Alexandria database"}, "ground_state": {"method": "r²SCAN", "program": "dft", "energy_above_hull_meV_per_atom": 6, "magnetic_order": "none"}, "notes_on_the_results": {"notes": ["The optical frequencies at Γ are without the shift of the longitudinal modes, which takes none above the highest.", "The zone's boundary is listed only where a wave doubles the cell. The softest mode there has 82% of its kinetic energy on La. La moves furthest."]}, "run_times": {"this_property": ["r²SCAN single point, 37 runs (20 atoms, 32 k-points): 16 to 29 s each on 4 vCPUs (AMD EPYC), summing to 14 min.", "r²SCAN single point, 109 runs (40 atoms, 16 k-points): 10 to 22 s each on 16 vCPUs (AMD EPYC), summing to 29 min.", "r²SCAN DFPT permittivity and Born charges with their ground state (20 atoms, 36 k-points, further k-points of its own for the field's response): 19 s on 16 vCPUs (AMD EPYC).", "phonopy, phonon spectrum and thermal properties from given force constants (20 atoms): 6 s on 4 vCPUs (AMD EPYC).", "phonopy, phonon density of states from given force constants (20 atoms): 3 s on 4 vCPUs (AMD EPYC).", "phonopy, phonon dispersion from given force constants (20 atoms): 2 s on 4 vCPUs (AMD EPYC).", "Together these used 8.8 vCPU-hours."]}}